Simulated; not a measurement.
{"fragment": "C", "formula": "C", "covered_by": "Al*, 24 in the cell, or 17.5 a nm²", "face": "γ-TiAl(110)", "about": "Part of a network of reactions for the thermal atomic layer deposition of TiAl on itself. The slab was cut from the crystal at rev-vdW-DF2's lattice (a = 2.808, c = 4.064 Å), and is 8.4 Å thick, with its lowest 57% of atoms held and Al outermost. Its indices are those of the usual four-atom cell, whose a is √2 times that one. In rev-vdW-DF2 it had the lowest surface energy, by only 1 to 3%, of 8 endings of 5 low-index faces that aren't polar, each in its smallest cell, at chemical potentials midway between those of the film's equilibria with its two neighbouring solids. In rev-vdW-DF2's tests of this slab with Cl, CO and an adatom, a finer k-mesh than the energies' moved an energy of adsorption by up to 0.02 eV (1.3%), a wider cell (where the site was the same) by 0.02 eV (1.4%), and more held layers by 0.09 eV (6.0%), where the percentages are of those energies' mean size. The film is taken to be this form of the crystal, though it may grow in another, or be amorphous. The clean slab has no moment in rev-vdW-DF2, but r²SCAN+rVV10 has a magnetic state that is 5 meV an atom lower, which isn't used.", "method": "Plane-wave PAW DFT in our DFT code. rev-vdW-DF2 made the structures and vibrations, from starts that learned potentials proposed, and r²SCAN+rVV10, optB88-vdW and RPBE are single points on those structures. optB88-vdW is close kin to rev-vdW-DF2, so their agreement shows little. RPBE has no dispersion, so it binds large fragments too weakly, to the slab and to each other. A star marks what is adsorbed. Energies are electronic, with no zero-point energy unless they say so. PET-MAD ran with D3 dispersion. The slab is Al48Ti36, with its lowest 48 atoms held, in a cell of 1.37 nm² by 25 Å, with a dipole correction. Its k-mesh is 2×2 shifted for structures and 3×3 for energies, which are extrapolated from a Gaussian smearing of 0.2 eV. Each energy had a search for lower electronic states. rev-vdW-DF2's also tested for a magnet, and the other methods have spin only where it found one. In a bond or a structure the slab's atoms are marked (s) and the layer's (l), and z is from the slab's highest atom under the layer alone. Atoms count as bonded within 1.22 times the sum of their covalent radii plus 0.1 Å, and hollows of different stacking aren't told apart. Wavenumbers are with the slab held still, so by the reduced mass the stretch of a bond to one of its atoms is too low, by up to about half where that atom is much the lighter. The layer is held still too, so the stretch of a heavy atom's bond to one of its light atoms can be several times too low. The layer serves as the surface. Its atoms stay near their places in the lowest arrangement found in which all touch the slab, and none of the slab's moves by over about 1.8 Å. Each energy is taken against that layer alone. Whatever the equation names is added to the whole layer. Whether such a layer would form, or last at a process's temperature, isn't tested here.", "the_layer_alone_in_rev-vdW-DF2": {"copies_by_their_bonds": {"Al to 4 Al and 1 Ti": 12, "Al to 1 Al": 12}, "contacts_of_bonding_length_between_copies": {"Al–Al": 72}}, "known_errors": ["Against 9 binding energies of H, O and small molecules on Ru, Rh and Ir, derived from measurements, the mean absolute error was 0.33 eV (29% of the mean size) in rev-vdW-DF2, 0.49 (43%) in r²SCAN+rVV10, 0.33 (29%) in optB88-vdW and 0.29 (25%) in RPBE. In rev-vdW-DF2, all of them were too strong. RPBE's error is mostly that of NH₃ and two alkanes, which it binds too weakly or not at all. In rev-vdW-DF2, 7 differences between them of over 0.2 eV (0.61 on average) were 25% off, and 100% had the right sign. So rev-vdW-DF2 missed our pass mark (0.2 eV and 25%, with differences under 50% off and 85% right in sign). Trends between faces are barely tested. No measured case had a halogen, a precursor or a large ligand, or was on Mo or a compound.", "That check is of clean faces. Among spectators only two values were checked, water's binding among O on Ru and CO's barrier to burning among O on Rh (with 0.44 of a layer, against the measured 0.5), and the mean absolute error was 0.18 eV (20% of the mean size) in rev-vdW-DF2, 0.33 (37%) in r²SCAN+rVV10, 0.18 (21%) in optB88-vdW and 0.27 (30%) in RPBE. These are too few for a pass.", "A lower arrangement may exist. A fragment that is no step's reactant has seldom had such a start.", "Of 161 random states and tops on covered faces, a search twice as long from another seed found one lower by over 0.1 eV for 29 (18%), by 1.12 eV at most, and only a higher one for 25. It found one for 1 of the 2 that had none.", "In 14 random cases with no spin in the narrower cells, VASP's r²SCAN+rVV10 gave the saddles' heights over their two ends within 0.008 eV of this program's on average (1.0% of their mean size), and 0.04 eV at worst."], "search": "The learned potential PET-MAD relaxed 32 starts. Another learned potential relaxed the lowest again, with more starts. DFT relaxed 4 of the proposed structures.", "reaction": "CH4(g) → C* + 2 H2(g)", "its_energy_eV": {"covered": {"rev-vdW-DF2": 2.15, "r²SCAN+rVV10": 2.48, "optB88-vdW": 2.0, "RPBE": 2.61, "range": "0.61 eV, 26% of their mean size (0.48 eV without RPBE)", "signs": "agree"}, "clean": {"rev-vdW-DF2": 1.24, "r²SCAN+rVV10": 1.34, "optB88-vdW": 1.18, "RPBE": 1.64}}, "rise_from_the_clean_face_eV": {"rev-vdW-DF2": 0.92, "r²SCAN+rVV10": 1.14, "optB88-vdW": 0.82, "RPBE": 0.97, "range": "0.32 eV, 33% of their mean size (0.32 eV without RPBE)", "signs": "agree"}, "in_rev-vdW-DF2": {"bonded": "C to 4 Al", "bonded_on_the_clean_face": "C to 2 Al and 2 Ti", "bonds_to_the_slab_Å": {"C1–Al(l)": [1.95, 1.95, 1.99, 1.99]}, "bader_charge_e": -2.78, "work_function_eV": {"the_layer_alone": 4.44, "with_it": 4.42}, "wavenumbers_cm-1": "449 488 656", "structure_Å": "C1 0.00 0.00 2.69; Al(l) 0.00 -1.51 1.40; Al(l) -1.91 -0.01 3.11; Al(l) 1.91 0.01 3.11; Al(l) 0.00 1.51 1.40"}, "run_times": ["a search for a fragment's layers with the learned potential PET-MAD (114 atoms): 3,559 s on 16 vCPUs (AMD EPYC).", "anneals by molecular dynamics, and relaxations with a learned potential, and not DFT (108 atoms): 106 s on one shared H100.", "relaxations with a learned potential, and not DFT, 2 runs (108 to 109 atoms): 1 to 7 s each on one shared H100.", "rev-vdW-DF2 relaxation of a slab in our DFT code, 6 runs (108 to 109 atoms): 40 to 153 s each on 16 vCPUs (AMD EPYC, Intel Xeon).", "rev-vdW-DF2 single point on a slab in our DFT code, with a search for lower electronic states, 3 runs (108 to 109 atoms): 25 to 504 s each on 16 vCPUs (AMD EPYC, Intel Xeon).", "a search for a fragment's poses with the learned potential PET-MAD (109 atoms): 74 s on 16 vCPUs (AMD EPYC).", "r²SCAN+rVV10 single point on a slab in our DFT code, with a search for lower electronic states, 2 runs (108 to 109 atoms): 210 to 286 s each on 16 vCPUs (AMD EPYC).", "optB88-vdW single point on a slab in our DFT code, with a search for lower electronic states, 2 runs (108 to 109 atoms): 47 to 60 s each on 16 vCPUs (AMD EPYC).", "RPBE single point on a slab in our DFT code, with a search for lower electronic states, 2 runs (108 to 109 atoms): 54 to 95 s each on 16 vCPUs (AMD EPYC, Intel Xeon).", "rev-vdW-DF2 force constants of an adsorbate by finite differences in our DFT code (109 atoms): 125 s on 16 vCPUs (Intel Xeon)."]}